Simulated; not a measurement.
{"formula": "RhPd8Au2", "space_group": "C2/m", "property": "magnetic ground state among collinear orders", "method": {"name": "r²SCAN", "program": "dft", "known_error": "On metals with no moment on V to Ni or in an f shell in our tests, it told rightly whether a magnet has a net moment or is an antiferromagnet in 4 of 7, gave moments to 7 of 18 that have no magnetic order, and made weak magnets' moments several times too large. Its competing phases and elements may have used any of our builds. Put on one zero, their energies agreed within 0.13 meV per atom in nine of ten, but about one magnetic run in fifty ended in another state."}, "notes": ["The moments are spins alone, and a site's is that within a sphere whose radius is about 0.4 of its atom's shortest bond.", "A label such as Pd1 counts that element's sites, in the structure's order.", "The values with spin–orbit coupling rest on a further run, with no atom moved and the spins started along c. All the others leave it out.", "The magnetic orders were compared without spin–orbit coupling, which is strong on Rh, and can change which is lowest.", "r²SCAN can give a metal moments that are too large, or that the real one lacks, and can choose the wrong order."], "caution": "Some of these results are doubtful; see the notes after them.", "structure": {"cell": {"a": 14.235, "b": 3.925, "c": 6.264, "beta": 105.34}, "sites": [["Rh", "2a", 0, 0, 0], ["Pd", "4i", 0.0894, 0, 0.4524], ["Pd", "4i", 0.1798, 0, 0.9057], ["Pd", "4i", 0.274, 0, 0.3642], ["Pd", "4i", 0.4553, 0, 0.2732], ["Au", "4i", 0.3636, 0, 0.8201]], "relaxed_in": "r²SCAN", "starting_structure": "a calculated one from the Alexandria database"}, "values": {"magnetic_order": "ferromagnetic", "kind_of_order_is_decided_in_this_method": true, "net_moment_μB_per_formula_unit": 4.17, "magnetisation_T": 0.29, "site_moments_μB": {"Rh": 1.32, "Pd1": 0.36, "Pd2": 0.36, "Pd3": 0.33, "Pd4": 0.38, "Au": 0.09}, "spin_polarisation_at_fermi_level_percent": -69, "with_spin_orbit": {"sizes_of_spin_moments_μB": {"Rh": 1.27, "Pd": 0.33}, "net_spin_moment_μB_per_formula_unit": 3.92}, "without_it_on_the_same_k_points": {"sizes_of_spin_moments_μB": {"Rh": 1.31, "Pd": 0.35}, "net_spin_moment_μB_per_formula_unit": 4.14}, "list_of_orders": [{"order": "parallel spins", "energy_meV_per_magnetic_atom": 0}, {"order": "spins opposed in none of the Rh–Rh pairs at 3.92 Å, none at 6.26 Å and 1/4 at 7.39 Å", "energy_meV_per_magnetic_atom": 41}, {"order": "spins opposed in none of the Rh–Rh pairs at 3.92 Å, none at 6.26 Å and half at 7.39 Å", "energy_meV_per_magnetic_atom": 84}, {"order": "spins opposed in none of the Rh–Rh pairs at 3.92 Å, all at 6.26 Å and half at 7.39 Å", "energy_meV_per_magnetic_atom": 95}, {"order": "spins opposed in all of the Rh–Rh pairs at 3.92 Å, all at 6.26 Å and 1/4 at 7.39 Å (1.0 μB on Rh)", "energy_meV_per_magnetic_atom": 128}]}, "ground_state": {"method": "r²SCAN", "program": "dft", "energy_above_hull_meV_per_atom": 41}, "notes_on_the_results": {"notes": ["By their coarse meshes of k-points, the list's energies can be several meV off.", "The polarisation is averaged over about 0.1 eV, and is negative since it favours the minority spin.", "This is the lowest state found from nine collinear starts. The list's distances and energies, per Rh, are from rougher runs with fewer k-points, on the structure relaxed from parallel spins. With the two compared states relaxed and with the full k-points, the best other state of short period (spins opposed in none of the pairs at 3.92 Å, none at 6.26 Å and half at 7.39 Å) lies 85 meV per Rh higher. An order that turns over less often, as with two layers up and two down, or unevenly, as with one spin in four, lies closer to parallel spins, at +41 meV per Rh in the rougher runs, but isn't counted as the best other state. The list leaves out further states, from +113 up."]}}